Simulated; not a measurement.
{"formula": "MnCrO4", "space_group": "P2_1/c", "property": "Bader charges", "method": {"name": "r²SCAN+U (U = 1.7 eV on Mn and 1 eV on Cr), with Bader's analysis of the density", "program": "our DFT code", "known_error": "In our tests on over 100 crystals, our DFT code's and VASP's mean charges of an element differed by 0.01 e in the median, and by about 0.3 e at most, in perchlorates, where our DFT code's match a calculation with all the electrons."}, "notes": ["Sites are numbered by element in the order of the structure's list, and are given only where an element's atoms differ by 0.05 e or more.", "A Bader charge is not an oxidation state: in a salt it's usually smaller, and in an alloy it also counts how the atoms share the space.", "Our own script averages the atoms' charges, and gives any maximum of the density on a bond between two like atoms of a non-metal or metalloid to those atoms.", "The remaining notes are on the crystal's structure and ground state.", "In our tests on oxides of divalent Mn or Ni, the gap in r²SCAN with a U was mostly too narrow, by up to 1.8 eV.", "r²SCAN+U can choose the wrong magnetic order, or give one to a crystal that really has none."], "caution": "The crystal's structure or ground state is in some doubt; see the notes after the results.", "values": {"mean_charges_e": {"Mn": 1.68, "Cr": 2.21, "O": -0.97}, "charges_of_unlike_sites_e": {"O1": -1.05, "O2": -0.89, "O3": -0.89, "O4": -1.05}, "mean_basin_volumes_Å3": {"Mn": 9.7, "Cr": 7.2, "O": 14.6}}, "structure": {"cell": {"a": 5.475, "b": 8.28, "c": 8.088, "beta": 124.88}, "sites": [["Mn", "4e", 0.1542, 0.0566, 0.3812], ["Cr", "4e", 0.3525, 0.6867, 0.6193], ["O", "4e", 0.1466, 0.6448, 0.0605], ["O", "4e", 0.185, 0.5658, 0.4272], ["O", "4e", 0.3231, 0.2365, 0.8272], ["O", "4e", 0.4041, 0.5956, 0.8222]], "relaxed_in": "r²SCAN+U (U = 1.7 eV on Mn and 1 eV on Cr)", "starting_structure": "a calculated one from the Alexandria database"}, "ground_state": {"method": "r²SCAN+U", "program": "our DFT code", "energy_above_hull_meV_per_atom": 88, "magnetic_order": "antiferromagnetic"}, "notes_on_the_results": {"notes": ["The remaining notes are on the crystal's structure and ground state.", "Another structure of this formula, one built by analogy with a form of MnMoO₄, in space group P2/c, lies 42 meV per atom below the crystal.", "Another structure of this formula, a measured one (COD 4336422) in space group Cmcm, lies 20 meV per atom below the crystal."]}, "run_times": {"this_property": ["Our DFT code, r²SCAN+U single point with Bader charges (48 atoms, 60 k-points, spin-polarised): 3.5 min on 16 vCPUs (Intel Xeon)."]}}